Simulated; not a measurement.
{"formula": "AgIn2SbTe2", "space_group": "Cmc2_1", "property": "point defect", "of": {"defect": "N on Te's site"}, "method": {"name": "r²SCAN+rVV10 supercell at one k-point, searched from several starting structures in PBEsol, corrected for its size, and set against HSE06's band edges", "program": "VASP 6.6.1, with our DFT code for the band edges and the permittivity, and pydefect 0.10.1 for the correction", "known_error": "Twenty-four acceptors' levels were 0.26 eV from measured ones on average, and mostly too deep; formation energies were 0.5 eV off for Schottky and Frenkel pairs, nearly all in halides, and a like calculation of neutral oxygen vacancies was 0.8 eV off."}, "notes": ["Only the nearest neighbours are listed, so longer bonds may be left out.", "The remaining notes are on the crystal's structure and ground state.", "r²SCAN+rVV10 puts Cu's and Ag's filled d levels too high, so such a compound's gap is typically 0.6 to 1.1 eV too narrow, and can close."], "caution": "Some of these results are doubtful; see the notes after them.", "values": {"host_band_gap_eV": 0.47, "stable_charges": [0, -1], "transition_levels": [{"charges": "0/-1", "above_valence_band_eV": 0.07, "below_conduction_band_eV": 0.4, "kind": "shallow acceptor"}], "formation_energy_with_fermi_level_at_valence_band_top_eV": {"0": 2.47, "-1": 2.54}, "formation_energy_with_fermi_level_in_mid_gap_eV": 2.3, "growth_for_these_energies": {"favours_the_defect": "most", "chemical_potentials_from_elements_at_0_K_eV": {"N": -1.03, "Te": -0.47}, "in_equilibrium_with": ["the phases into which the crystal would decompose, in its place", "N₂ gas at 1000 K and 1 bar", "elemental Sb", "solid InTe (structure by analogy)", "solid InSb from the Materials Project"]}}, "structure": {"cell": {"a": 13.727, "b": 7.895, "c": 7.571}, "sites": [["Ag", "4a", 0, 0.1789, 0], ["In", "8b", 0.154, 0.3202, 0.4859], ["Sb", "4a", 0, 0.1376, 0.3532], ["Te", "8b", 0.168, 0.3369, 0.8666]], "relaxed_in": "r²SCAN+rVV10", "starting_structure": "a calculated one from the Alexandria database"}, "ground_state": {"method": "r²SCAN+rVV10", "program": "our DFT code", "energy_above_hull_meV_per_atom": 85, "magnetic_order": "none"}, "notes_on_the_results": {"notes": ["Charges from +1 to −1 were calculated, in a supercell of 48 atoms whose images lie 10.9 Å apart. There, at one mean-value k-point, away from Γ, VASP relaxed ten defect structures with PBEsol, and then, with r²SCAN+rVV10, the best at each charge that the defect held. A relaxation stops, often at its first step in the second functional, once it is predicted to gain under 4 meV more in the first or 8 meV in the second, and that gain is counted. One that runs out of steps may have up to 50 meV left. The size correction (after Kumagai and Oba) uses a static permittivity of 13.1 to 16.0 by axis, from our DFT code's perturbation theory with r²SCAN. That functional gives this crystal a direct gap of only 0.37 eV, so the permittivity is a rough one, from a coarse k-mesh that avoids the points of high symmetry.", "Aligned by the mean electrostatic potential, HSE06's valence-band top lies 0.17 eV below r²SCAN+rVV10's, and its conduction-band bottom 0.06 eV above r²SCAN+rVV10's, whose gap is 0.24 eV with the supercell's settings. These values leave out spin–orbit coupling, which narrows the ground state's gap by 0.08 eV. Unless it is said below, a deep level stays put while those edges move, so its depth changes by that edge's shift.", "The level (0/−1) is shallow: no deeper state of its hole was found by a search that began in PBEsol, and a hydrogen-like model with a calculated band mass of 1 free-electron masses binds it by roughly 0.068 eV.", "At a charge of −1, it has 3 In at 2.18 Å and 1 Ag at 2.33 Å, where Te had 1 Ag at 2.81 Å and 3 In at 2.86 to 2.89 Å.", "These energies put the crystal 85 meV per atom above its competing phases of other formulas, so it is taken as level with them, which narrows the chemical potentials' range or fixes them.", "With the Fermi level at the valence-band top, the formation energy is 5.38 eV at a charge of +1. By these runs that charge is never stable, and in a larger cell the defect may not keep it.", "N₂ is taken as no richer than at 1000 K and 1 bar, and all else is at 0 K. No growth is in equilibrium with so unstable a crystal. Its own atoms' chemical potentials are on average 0.08 eV higher than those that are used, and one element's may be many times that, which would shift the formation energies, but not the levels."]}, "run_times": {"this_property": ["Our DFT code, r²SCAN single point, 2 runs (12 atoms): 17 s (3×3×3 k-mesh) and 32 s (96 k-points) on 4 vCPUs (AMD EPYC).", "Our DFT code, r²SCAN single point with band energies (12 atoms, 72 k-points, bands at 76 k-points): 24 s on 16 vCPUs (AMD EPYC).", "Our DFT code, r²SCAN single point with band energies, 5 runs (12 atoms, 72 k-points): from 34 s (bands at 7 k-points) to 37 s (bands at 10 k-points) on 4 vCPUs (AMD EPYC), summing to 2.9 min.", "Our DFT code, HSE06 single point with band energies, 2 runs (12 atoms, 36 k-points): 3.8 min (bands at 4 k-points) and 5.8 min (bands at 3 k-points) on 16 vCPUs (Intel Xeon).", "Our DFT code, HSE06 single point (12 atoms, 36 k-points): 4.2 min on 16 vCPUs (Intel Xeon).", "Our DFT code, r²SCAN single point with band energies (12 atoms, 60 k-points, bands at 4 k-points): 22 s on 4 vCPUs (Intel Xeon).", "Our DFT code, r²SCAN DFPT permittivity and Born charges with their ground state (12 atoms, 3×3×3 k-mesh): 3.1 min on 16 vCPUs (AMD EPYC).", "Our DFT code, r²SCAN DFPT Γ-point phonons with their ground state (12 atoms, 3×3×3 k-mesh): 54 min on 16 vCPUs (Intel Xeon).", "pydefect, finite-size charge corrections, 9 runs: 2 to 3 s each on 4 vCPUs (Intel Xeon), summing to 22 s.", "Its runs, timed or not, include those on the perfect crystal, and any on an element, but not those behind its hull of competing phases."]}}